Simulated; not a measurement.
{"conductor": "MoP (WC type)", "space_group": "P-6m2 (187)", "shape": "a free-standing (11-20) film", "atoms_in_the_bare_cut's_repeat": "Mo7P7", "cover_on_the_upper_face": "N", "nominal_thickness_nm_at_r²SCAN's_lattice": 1.13, "series": ["The (11-20) films of MoP (WC type), with N on the upper face", "Covers on the 1.13 nm (11-20) film of MoP (WC type)"], "about": "The ballistic conductance counts the channels that are open along the current, with the atoms at rest. It's the most that this perfect periodic structure could pass, with ideal contacts, and isn't a resistivity: a real line conducts far less once it's longer than a mean free path, and roughness can scatter its surface's states most.", "method": "Plane-wave PAW DFT in VASP, in r²SCAN, PBEsol, RPBE and PBEsol+SOC, at 450 eV, with the datasets N, P and Mo_pv, about 13 Å of vacuum and no dipole correction. The structure is r²SCAN's, and in PBEsol and RPBE it's scaled evenly to that method's own bulk volume, without being relaxed again. PBEsol+SOC adds spin–orbit coupling to PBEsol's converged potential, without further self-consistency. The self-consistent run, which gives the work function, has a Gaussian smearing of 0.06 eV, and k-points that span 60 Å or more. In its fixed potential we took the bands and their slopes at 135 k-points in r²SCAN. Our own script then continued each level linearly across its cell of that mesh, found the chemical potential at 300 K, and averaged the number of open channels over the electrons' energies. The bulk's values are calculated likewise, along the same direction. The nominal thickness is that of a layer that holds the conductor's atoms at the bulk's mean volume for an atom. The adsorption energy is over the bare film and half of a molecule of N2, at 0 K and with no zero-point energy, so a negative one binds. 1 fΩ m² is 10⁻¹⁵ Ω m², and one quantum is 77.5 µS.", "structure_found_by": "It's a flat cut through the crystal. It keeps r²SCAN's bulk lattice along its plane, in the shortest repeat. PBEsol relaxed all its atoms, both as cut and from a shaken start with no symmetry. The shaken one ended no lower, to within 6 meV, so r²SCAN then relaxed the other. Longer repeats and other packings weren't searched, so it needn't be the lowest form, and a real film might reconstruct or break up. One N atom in each repeat was then set on the upper face at 6 places in turn, and the whole film was shaken and relaxed in PBEsol. Those ended up to 0.73 eV apart, and r²SCAN relaxed the lowest, in any symmetry that it nearly had and that cost it no energy. Other coverages, other orders and starts beneath the face weren't tried. The cover has one atom in each repeat of the bare film, or 5.6 per nm². It's perfectly ordered, so it changes the bands but scatters nothing. Its atoms lie 3.2 Å apart, in rows that are 5.6 Å apart and run at 0° to [0001] and 90° to [1-100]. r²SCAN's relaxation has 0.1 eV of smearing, and k-points that span 40 Å or more. With those it also tried a start with parallel moments and one with mixed signs. The cell is 0.015 eV lower with moments, so it was relaxed again with them, and the other methods start from those. Each method's final run also started from larger moments, whose state is taken, with no further relaxation, if it's over 3 meV lower. Another magnetic order may be lower still. The bare film, with which it's compared, is magnetic.", "tests": "Our sums gave free electrons' exact conductance within 1% in one, two and three dimensions, but they can miscount at a node or a small gap, usually upwards, unless the mesh there is very fine. Several metals' bulk conductances are within about 1% of those that a second code, our DFT code, gave by another method, and CoSi's and CuAl2's within 3%. A finer mesh moved most tested bulks' by at most about 1%. In seven films, of Cu, Ru, Mo, NiAl, MoP, CoSi and NbAs, a cutoff of 600 eV, 5 Å more vacuum, denser k-points or a finer mesh for the bands moved r²SCAN's conductance by at most 1.1%, its excess energy by 0.4% and its work function by 0.03 eV (0.7%). ", "lab_check": "The conductance hasn't been checked against measurements. The work functions missed our check, on 24 clean faces of ten elements, in films of 1.5 nm or more, against Derry, Kern and Worth's recommended values (as arXiv:1902.07811 quotes them). On average r²SCAN's were 0.28 eV (5.9%) off, PBEsol's 0.20 eV (4.2%) and RPBE's 0.41 eV (8.7%), mostly too low, where our mark was 5%. Their changes between faces were 38 to 43% off, against a mark of 35%, though about 89% had the right sign.", "doubts": ["Some of these results are doubtful; see the notes after them."], "results": {"r²SCAN": {"ballistic_conductance_along": {"[0001]": {"in_quanta_of_2e2_over_h_per_nm_of_width": 6.08, "per_area_of_the_cross_section_per_fOhm_m2": 0.416, "the_bulk's_per_fOhm_m2": 0.734, "over_the_bulk's": 0.567, "over_the_bare_film's": 0.9, "quanta_with_the_chemical_potential_shifted_by_eV": {"-0.2": 6.61, "-0.1": 5.6, "+0.1": 6.18, "+0.2": 6.17}, "percent_in_the_up_spin": 54, "conductivity_over_the_bulk's_if_all_states_had_one_lifetime": 0.248}, "[1-100]": {"in_quanta_of_2e2_over_h_per_nm_of_width": 3.86, "per_area_of_the_cross_section_per_fOhm_m2": 0.264, "the_bulk's_per_fOhm_m2": 0.593, "over_the_bulk's": 0.445, "over_the_bare_film's": 0.887, "quanta_with_the_chemical_potential_shifted_by_eV": {"-0.2": 4.44, "-0.1": 3.85, "+0.1": 3.71, "+0.2": 3.94}, "percent_in_the_up_spin": 56, "conductivity_over_the_bulk's_if_all_states_had_one_lifetime": 0.17}}, "density_of_states_at_the_chemical_potential_per_eV_and_atom_of_the_conductor": 0.517, "the_bulk's_density_of_states": 0.369, "mean_of_the_two_faces'_work_functions_eV": 4.83, "adsorption_energy_eV_per_atom": -0.5, "moments_in_the_atoms'_spheres_muB": {"least": -0.03, "most": 1.36, "sum": 1.82}}, "PBEsol": {"lengths_scaled_by": 0.993, "ballistic_conductance_along": {"[0001]": {"in_quanta_of_2e2_over_h_per_nm_of_width": 7.05, "per_area_of_the_cross_section_per_fOhm_m2": 0.486, "the_bulk's_per_fOhm_m2": 0.758, "over_the_bulk's": 0.64, "over_the_bare_film's": 1.09, "quanta_with_the_chemical_potential_shifted_by_eV": {"-0.2": 6.05, "-0.1": 7.46, "+0.1": 6.36, "+0.2": 5.64}, "conductivity_over_the_bulk's_if_all_states_had_one_lifetime": 0.234}, "[1-100]": {"in_quanta_of_2e2_over_h_per_nm_of_width": 4.42, "per_area_of_the_cross_section_per_fOhm_m2": 0.304, "the_bulk's_per_fOhm_m2": 0.62, "over_the_bulk's": 0.491, "over_the_bare_film's": 1.34, "quanta_with_the_chemical_potential_shifted_by_eV": {"-0.2": 4.2, "-0.1": 4.44, "+0.1": 4.6, "+0.2": 3.84}, "conductivity_over_the_bulk's_if_all_states_had_one_lifetime": 0.154}}, "density_of_states_at_the_chemical_potential_per_eV_and_atom_of_the_conductor": 0.709, "the_bulk's_density_of_states": 0.384, "mean_of_the_two_faces'_work_functions_eV": 4.88, "adsorption_energy_eV_per_atom": -0.67, "moments_in_the_atoms'_spheres_muB": "none"}, "RPBE": {"lengths_scaled_by": 1.0061, "ballistic_conductance_along": {"[0001]": {"in_quanta_of_2e2_over_h_per_nm_of_width": 6.62, "per_area_of_the_cross_section_per_fOhm_m2": 0.45, "the_bulk's_per_fOhm_m2": 0.737, "over_the_bulk's": 0.611, "over_the_bare_film's": 1.11, "quanta_with_the_chemical_potential_shifted_by_eV": {"-0.2": 5.89, "-0.1": 7.06, "+0.1": 6.28, "+0.2": 5.96}, "conductivity_over_the_bulk's_if_all_states_had_one_lifetime": 0.229}, "[1-100]": {"in_quanta_of_2e2_over_h_per_nm_of_width": 4.19, "per_area_of_the_cross_section_per_fOhm_m2": 0.285, "the_bulk's_per_fOhm_m2": 0.597, "over_the_bulk's": 0.477, "over_the_bare_film's": 1.31, "quanta_with_the_chemical_potential_shifted_by_eV": {"-0.2": 4.01, "-0.1": 4.19, "+0.1": 4.52, "+0.2": 3.82}, "conductivity_over_the_bulk's_if_all_states_had_one_lifetime": 0.149}}, "density_of_states_at_the_chemical_potential_per_eV_and_atom_of_the_conductor": 0.69, "the_bulk's_density_of_states": 0.408, "mean_of_the_two_faces'_work_functions_eV": 4.72, "adsorption_energy_eV_per_atom": -0.22, "moments_in_the_atoms'_spheres_muB": "none"}, "PBEsol+SOC": {"lengths_scaled_by": 0.993, "ballistic_conductance_along": {"[0001]": {"in_quanta_of_2e2_over_h_per_nm_of_width": 6.96, "per_area_of_the_cross_section_per_fOhm_m2": 0.48, "the_bulk's_per_fOhm_m2": 0.757, "over_the_bulk's": 0.633, "over_the_bare_film's": 1.11, "quanta_with_the_chemical_potential_shifted_by_eV": {"-0.2": 6.02, "-0.1": 7.42, "+0.1": 6.23, "+0.2": 5.71}, "conductivity_over_the_bulk's_if_all_states_had_one_lifetime": 0.231}, "[1-100]": {"in_quanta_of_2e2_over_h_per_nm_of_width": 4.35, "per_area_of_the_cross_section_per_fOhm_m2": 0.3, "the_bulk's_per_fOhm_m2": 0.619, "over_the_bulk's": 0.484, "over_the_bare_film's": 1.28, "quanta_with_the_chemical_potential_shifted_by_eV": {"-0.2": 4.15, "-0.1": 4.35, "+0.1": 4.52, "+0.2": 3.8}, "conductivity_over_the_bulk's_if_all_states_had_one_lifetime": 0.149}}, "density_of_states_at_the_chemical_potential_per_eV_and_atom_of_the_conductor": 0.705, "the_bulk's_density_of_states": 0.385}}, "agreement_on_the_conductance_per_area": {"[0001]": {"range_across_methods_as_percent_of_their_mean": 15, "it_is": "below the bulk's in every method"}, "[1-100]": {"range_across_methods_as_percent_of_their_mean": 14, "it_is": "below the bulk's in every method"}}, "inside_the_film": {"about": "In r²SCAN. The shares of the conductance along [0001] weigh each state by its projections on the atoms' spheres, which favour d orbitals.", "layers": 7, "spacings_of_the_top_layers_in_the_bulk_and_here_A": [[1.618, 1.693], [1.618, 1.648], [1.618, 1.616]], "the_cover": {"atoms_per_nm2": 5.6, "height_over_the_conductor's_highest_atom_A": 0.44, "bonds_within_1.25_times_its_shortest_A": {"P": [1.75], "Mo": [1.99, 1.99]}, "percent_of_the_conductance": 1.5}, "percent_of_the_conductance_by_layer_from_the_top": [["MoP", 18.3], ["MoP", 11.7], ["MoP", 13.7], ["MoP", 12.4], ["MoP", 11.5], ["MoP", 12.9], ["MoP", 18.0]]}, "structure_in_r²SCAN": {"repeat_A": [[3.1801, 0.0, 0.0], [0.0, 5.6048, 0.0]], "currents'_directions": {"[0001]": [1.0, 0.0, 0.0], "[1-100]": [0.0, 1.0, 0.0]}, "atoms_A": [["P", 1.588, 1.976, 7.395], ["Mo", -0.002, 0.166, 7.753], ["P", 1.588, 4.639, 9.135], ["Mo", -0.002, 2.796, 9.152], ["P", 1.588, 1.861, 10.759], ["Mo", -0.002, -0.012, 10.746], ["P", 1.588, 4.68, 12.374], ["Mo", -0.002, 2.809, 12.388], ["P", 1.588, 1.864, 13.996], ["Mo", -0.002, 0.0, 13.998], ["P", 1.588, 4.642, 15.63], ["Mo", -0.002, 2.732, 15.66], ["P", 1.588, 2.45, 17.698], ["Mo", -0.002, 0.477, 16.978], ["N", 1.588, 0.759, 18.137]], "their_moments_muB": [0.02, 1.35, -0.03, 0.11, 0.0, 0.01, 0.0, 0.02, 0.0, 0.02, 0.0, 0.01, -0.01, 0.31, -0.01]}, "notes_on_the_results": {"doubts": ["It has moments in r²SCAN, unlike the bulk in these runs. r²SCAN tends to overestimate a metal's moments, so they may be too large or spurious.", "The methods differ by over half on the largest moment, which is part of their spread.", "Of the bare film. In PBEsol and RPBE the conductance changes by over half within 0.1 eV of the chemical potential, so a small error in the levels would move it much."]}, "run_times": ["r²SCAN relaxation of a bulk crystal, in VASP, 2 runs (2 atoms): 23 to 80 s each on 16 vCPUs (AMD EPYC).", "r²SCAN bands of a bulk crystal, in VASP (2 atoms): 307 s on 16 vCPUs (AMD EPYC).", "PBEsol relaxation of a bulk crystal, in VASP, 2 runs (2 atoms): 12 to 25 s each on 16 vCPUs (AMD EPYC).", "PBEsol bands of a bulk crystal, in VASP (2 atoms): 85 s on 16 vCPUs (Intel Xeon).", "RPBE relaxation of a bulk crystal, in VASP, 2 runs (2 atoms): 9 to 28 s each on 16 vCPUs (AMD EPYC).", "RPBE bands of a bulk crystal, in VASP (2 atoms): 112 s on 16 vCPUs (AMD EPYC).", "PBEsol bands with spin–orbit coupling of a bulk crystal, in VASP (2 atoms): 344 s on 16 vCPUs (AMD EPYC).", "PBEsol relaxation of a film, in VASP, 9 runs (14 to 15 atoms): 89 to 2,323 s each on 16 vCPUs (AMD EPYC, Intel Xeon).", "r²SCAN relaxation of a film, in VASP, 4 runs (14 to 15 atoms): 818 to 2,646 s each on 16 vCPUs (AMD EPYC, Intel Xeon).", "r²SCAN single point of a film, in VASP, 7 runs (14 to 15 atoms): 821 to 2,895 s each on 16 vCPUs (AMD EPYC, Intel Xeon).", "r²SCAN relaxation of a film, in VASP, which ended unfinished, 2 runs (14 to 15 atoms): 1,522 to 3,392 s each on 16 vCPUs (AMD EPYC).", "r²SCAN bands of a film, in VASP, 2 runs (14 to 15 atoms): 4,371 to 7,256 s each on 16 vCPUs (Intel Xeon).", "r²SCAN single point of a bulk crystal, in VASP (2 atoms): 235 s on 16 vCPUs (AMD EPYC).", "PBEsol bands of a film, in VASP, 2 runs (14 to 15 atoms): 1,809 to 2,297 s each on 16 vCPUs (AMD EPYC).", "PBEsol single point of a film, in VASP, 3 runs (14 to 15 atoms): 626 to 839 s each on 16 vCPUs (AMD EPYC, Intel Xeon).", "PBEsol single point of a bulk crystal, in VASP (2 atoms): 44 s on 16 vCPUs (Intel Xeon).", "RPBE bands of a film, in VASP, 2 runs (14 to 15 atoms): 1,528 to 2,085 s each on 16 vCPUs (Intel Xeon).", "RPBE single point of a film, in VASP, 3 runs (14 to 15 atoms): 680 to 2,571 s each on 16 vCPUs (AMD EPYC, Intel Xeon).", "RPBE single point of a bulk crystal, in VASP (2 atoms): 84 s on 16 vCPUs (Intel Xeon).", "PBEsol bands with spin–orbit coupling of a film, in VASP, 2 runs (14 to 15 atoms): 2,958 to 3,394 s each on 16 vCPUs (AMD EPYC, Intel Xeon).", "PBEsol relaxation of a film, in VASP, which ended unfinished (15 atoms): 2,229 s on 16 vCPUs (Intel Xeon).", "r²SCAN relaxation of a molecule, in VASP, 2 runs (2 atoms): 21 to 35 s each on 16 vCPUs (AMD EPYC).", "r²SCAN single point of a molecule, in VASP (2 atoms): 20 s on 16 vCPUs (AMD EPYC).", "PBEsol relaxation of a molecule, in VASP, 2 runs (2 atoms): 8 to 25 s each on 16 vCPUs (AMD EPYC, Intel Xeon).", "PBEsol single point of a molecule, in VASP (2 atoms): 11 s on 16 vCPUs (AMD EPYC).", "RPBE relaxation of a molecule, in VASP, 2 runs (2 atoms): 7 to 18 s each on 16 vCPUs (AMD EPYC, Intel Xeon).", "RPBE single point of a molecule, in VASP (2 atoms): 19 s on 16 vCPUs (AMD EPYC)."]}